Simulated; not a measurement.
{"step": "CHC* → C2* + H*", "face": "IrSi(011)", "about": "Part of a network of reactions for the thermal atomic layer deposition of IrSi on itself. The slab was cut from the crystal at rev-vdW-DF2's lattice (a = 5.556, b = 3.295, c = 6.265 Å), and is 7.4 Å thick, with its lowest 50% of atoms held and Si outermost. In rev-vdW-DF2 it had the lowest surface energy, by only 1 to 3%, of 38 endings of 9 low-index faces that aren't polar, each in its smallest cell, at chemical potentials midway between those of the film's equilibria with its two neighbouring solids. In rev-vdW-DF2's tests of this slab with Cl, CO and an adatom, a finer k-mesh than the energies' moved an energy of adsorption by up to 0.03 eV (1.6%), and more held layers by 0.07 eV (4.1%), where the percentages are of those energies' mean size.", "method": "Plane-wave PAW DFT in our DFT code. rev-vdW-DF2 made the structures and vibrations, from starts that learned potentials proposed, and r²SCAN+rVV10, optB88-vdW and RPBE are single points on those structures. optB88-vdW is close kin to rev-vdW-DF2, so their agreement shows little, and RPBE has no dispersion, so it binds large fragments too weakly. A star marks what is adsorbed. Each fragment is alone in its cell on a clean face, where a film that grows is crowded and rough. Energies are electronic, with no zero-point energy unless they say so. The slab is Ir48Si48, with its lowest 48 atoms held, in a cell of 1.57 nm² by 22.5 Å, with a dipole correction. Its k-mesh is 2×2 shifted for structures and 2×2 shifted for energies, which are extrapolated from a Gaussian smearing of 0.2 eV. Each energy had a search for lower electronic states. rev-vdW-DF2's also tested for a magnet, and the other methods have spin only where it found one. Wavenumbers are with the slab held still, so by the reduced mass the stretch of a bond to one of its atoms is too low, by up to about half where that atom is much the lighter. Reactants and products are each at their lowest found, and apart, from runs that aren't among those timed here. Atoms count as bonded within 1.22 times the sum of their covalent radii plus 0.1 Å, and hollows of different stacking aren't told apart.", "search": "The learned potential PET-MAD began 18 scans and 40 guesses with the bonds half made, and refined the lowest, which it also tried at 24 other places. Another learned potential climbed from 32 copies of the lowest tops. DFT tried 4 of the lowest paths, and a lower one may exist. Moves between sites and conformers are taken to be faster than the step. One calculator jumped between all these structures, which is the likely cause of any warning on its trajectory's energy.", "known_errors": ["Against 15 barriers of small molecules on Ru, Rh, Ir and NiAl, derived from measurements (three are those of functionals that match molecular beams, one of them RPBE), the mean absolute error was 0.41 eV (46% of the mean size) in rev-vdW-DF2, 0.50 (55%) in r²SCAN+rVV10, 0.35 (39%) in optB88-vdW and 0.16 (18%) in RPBE. On average rev-vdW-DF2 put the 7 from the gas 0.56 eV (77%) too low, the 5 splittings on the surface 0.29 eV (31%) too low and the 3 recombinations 0.28 eV (22%) too high. In rev-vdW-DF2, 29 differences between them of over 0.2 eV (0.87 on average) were 58% off, and 86% had the right sign. So rev-vdW-DF2 missed our pass mark (0.2 eV and 25%, with differences under 50% off and 85% right in sign). RPBE met it. Trends between faces are barely tested. No measured case had a halogen, a precursor or a large ligand, or was on Mo or a silicide.", "A random 162 steps were searched again on PET-MAD alone, about three times as hard and from another seed. In rev-vdW-DF2 its top was over 0.1 eV lower (about 14% of a typical barrier) in 24, and that much higher in 11. Only 10 of the lower ones were converged saddles that lead to the products, and those were at most 0.5 eV lower.", "As a test of the program alone, VASP made r²SCAN+rVV10 single points on the same structures for 1099 steps of smaller fragments without spin. Its barriers differed from our DFT code's by a mean 0.004 eV (0.6% of their mean size), and by at most 0.03."], "outcome": "The top is a saddle that was converged on DFT's forces, with a negative curvature along its mode. DFT relaxations from its two sides gave the structures before and after it. Those could stop at 0.05 eV/Å, so either may be a shelf and no true minimum.", "top_above_the_reactants_eV": {"rev-vdW-DF2": 1.9, "r²SCAN+rVV10": 2.15, "optB88-vdW": 1.81, "RPBE": 1.89, "range": "0.34 eV, 18% of their mean size (0.34 eV without RPBE)"}, "reaction_energy_eV": {"rev-vdW-DF2": 0.8, "r²SCAN+rVV10": 0.88, "optB88-vdW": 0.7, "RPBE": 0.82, "range": "0.18 eV, 23% of their mean size (0.18 eV without RPBE)", "signs": "agree"}, "rates": {"about": "By transition-state theory, at kT/h over the highest in free energy of the top and the two sides, with no tunnelling, diffusion or count of equivalent paths. Where two fragments meet, a constant is per site, and is to be multiplied by both coverages. The adsorbate's atoms vibrate harmonically on a rigid slab, with imaginary modes and those under 50 cm⁻¹ raised to that, which understates the entropy of what is loosely bound.", "°C": [200, 300, 400], "forward": {"rev-vdW-DF2_zero_point_change_to_the_top_eV": -0.17, "rev-vdW-DF2_prefactor_over_the_top_at_300_°C_per_s": "1.7e+13", "log10_rate_constant_per_s": {"rev-vdW-DF2": [-5.3, -2.0, 0.4], "r²SCAN+rVV10": [-8.0, -4.2, -1.6], "optB88-vdW": [-4.3, -1.2, 1.0], "RPBE": [-5.2, -1.9, 0.4], "range": [3.7, 3.0, 2.6], "range_without_RPBE": [3.7, 3.0, 2.6]}}, "backward": {"rev-vdW-DF2_zero_point_change_to_the_top_eV": -0.05, "rev-vdW-DF2_prefactor_over_the_top_at_300_°C_per_s": "6.0e+12", "log10_rate_constant_per_s": {"rev-vdW-DF2": [1.6, 3.5, 4.9], "r²SCAN+rVV10": [-0.2, 2.1, 3.7], "optB88-vdW": [1.5, 3.5, 4.9], "RPBE": [1.9, 3.8, 5.2], "range": [2.1, 1.7, 1.5], "range_without_RPBE": [1.8, 1.4, 1.2]}}}, "in_rev-vdW-DF2": {"apart": {"CHC*": "C to 2 Ir and 1 Si; C to 1 Ir and 1 Si", "C2*": "C to 2 Ir; C to 1 Ir and 1 Si", "H*": "H to 1 Ir"}, "along_the_path": {"before": {"eV_against_the_top_on_the_structures_mesh": -1.67, "parting_C2–H3_Å": 1.09, "bonded": "C to 2 Ir; C to 1 Ir and 1 Si"}, "top": {"eV_against_the_top_on_the_structures_mesh": 0.0, "parting_C2–H3_Å": 1.6, "bonded": "C to 2 Ir; C to 1 Ir and 1 Si; H to 1 Ir"}, "after": {"eV_against_the_top_on_the_structures_mesh": -0.56, "parting_C2–H3_Å": 2.91, "bonded": "C to 2 Ir; C to 1 Ir and 1 Si; H to 2 Ir"}}, "at_the_top": {"bonds_to_the_slab_Å": {"C1–Ir(s)": [1.92, 2.46], "C2–Si(s)": [1.88], "C2–Ir(s)": [2.36], "H3–Ir(s)": [1.7]}, "own_bonds_Å": {"C1–C2": 1.31}, "bader_charge_e": -0.99, "bader_charges_e": {"C1": -0.31, "C2": -0.73, "H3": 0.05}, "work_function_eV": {"clean": 4.95, "with_it": 5.01}, "d_band_centre_of_the_bonded_atoms_when_clean_eV": -2.11, "largest_move_of_a_slab_atom_Å": 0.35, "wavenumbers_cm-1": "920i 246 341 392 471 573 698 1531 1561", "structure_Å": "C1 0.00 0.00 1.02; C2 -1.14 0.57 1.33; H3 -0.63 2.03 0.90; Ir(s) -0.63 1.59 -0.74; Ir(s) 1.38 -0.38 -0.25; Si(s) -2.65 0.36 0.23"}}, "run_times": ["a search for a fragment's poses with the learned potential PET-MAD (99 atoms): 151 s on 16 vCPUs (AMD EPYC).", "a search for a step's saddles with the learned potential PET-MAD (99 atoms): 495 s on 16 vCPUs (AMD EPYC).", "rev-vdW-DF2 search for a saddle and its ends in our DFT code, with the learned potential PET-MAD choosing the steps, 2 runs (99 atoms): 525 to 721 s each on 16 vCPUs (AMD EPYC, Intel Xeon).", "rev-vdW-DF2 relaxation of a slab in our DFT code (96 atoms): 55 s on 16 vCPUs (AMD EPYC).", "rev-vdW-DF2 single point on a slab in our DFT code, with a search for lower electronic states, 3 runs (96 to 99 atoms): 24 to 262 s each on 16 vCPUs (AMD EPYC).", "r²SCAN+rVV10 single point on a slab in our DFT code, with a search for lower electronic states, 2 runs (96 to 99 atoms): 126 to 130 s each on 16 vCPUs (AMD EPYC).", "optB88-vdW single point on a slab in our DFT code, with a search for lower electronic states, 2 runs (96 to 99 atoms): 24 to 39 s each on 16 vCPUs (AMD EPYC).", "RPBE single point on a slab in our DFT code, with a search for lower electronic states, 2 runs (96 to 99 atoms): 22 to 28 s each on 16 vCPUs (AMD EPYC).", "searches for saddles and their ends with a learned potential, and not DFT (99 atoms): 19 s on one shared H100.", "rev-vdW-DF2 force constants of an adsorbate by finite differences in our DFT code (99 atoms): 735 s on 16 vCPUs (Intel Xeon)."]}